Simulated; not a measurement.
{"formula": "FeCoIr2", "space_group": "P4/mmm", "property": "plasma frequency and Fermi velocity", "method": {"name": "r²SCAN", "program": "The DFT code and BoltzTraP2 26.3.1", "known_error": "In our tests on 28 metals, its plasma frequencies missed the measured ones by 13% in the median and were mostly too high, most of all in the magnets Fe and FeSn, at 1.7 and 2.6 times the measured."}, "notes": ["BoltzTraP2 interpolated the bands from 2187 irreducible k-points. The sums over the Fermi surface are at 300 K, without spin–orbit coupling. The plasma frequency is Drude's, unscreened. All electrons are taken to have one mean free path λ, which isn't calculated. Correlations that make electrons heavier are left out.", "These are the figures of the magnetic order that is given, and can change much with that order.", "The remaining notes are on the crystal's structure and ground state.", "r²SCAN puts the magnetic metals Cr, Fe and Co too low in energy beside many of their compounds, so one that has been made can seem unstable, most of all where that element is among its competing phases.", "r²SCAN can give a metal moments that are too large, or that the real one lacks, and can choose the wrong order."], "caution": "The crystal's structure or ground state is in some doubt; see the notes after the results.", "structure": {"cell": {"a": 3.859, "c": 3.503}, "sites": [["Fe", "1a", 0, 0, 0], ["Co", "1c", 0.5, 0.5, 0], ["Ir", "2e", 0, 0.5, 0.5]], "relaxed_in": "r²SCAN", "starting_structure": "a calculated one from the Alexandria database"}, "values": {"plasma_frequency_eV": 4.28, "rms_fermi_velocity_1e5_m_per_s": 3.99, "resistivity_times_mean_free_path_1e-16_ohm_m2": 11.7, "lowest_plasma_frequency_eV": 4.23, "highest_plasma_frequency_eV": 4.31, "resistivity_times_mean_free_path_along_best_axis_1e-16_ohm_m2": 11.0, "resistivity_times_mean_free_path_along_worst_axis_1e-16_ohm_m2": 12.1}, "ground_state": {"method": "r²SCAN", "program": "dft", "energy_above_hull_meV_per_atom": 64, "magnetic_order": "antiferromagnetic"}, "notes_on_the_results": {"notes": ["The plasma frequency is 4.31 eV in the ab plane and 4.23 along c, with a root mean square of 4.28. On their own k-mesh, these sums have 0.57 states per eV and atom at the Fermi level.", "The resistivity times λ is 12.1 × 10⁻¹⁶ Ω m² in the ab plane and 11.0 along c, with a harmonic mean of 11.7.", "The remaining notes are on the crystal's structure and ground state.", "In its magnetic order, a distortion strains the crystal by up to 0.4%, which is averaged out in the structure that is given."]}, "run_times": {"this_property": ["r²SCAN single point with band energies, 11 runs (8 atoms, 1,944 k-points, spin-polarised): from 22 s (bands at 407 k-points) to 72 s (bands at 320 k-points) on 16 vCPUs, summing to 6.4 min.", "BoltzTraP2, band interpolation and Boltzmann transport, 4 runs (8 atoms, 20 bands): from 9 s (125 irreducible k-points) to 34 s (2,187 irreducible k-points) on 4 vCPUs (AMD EPYC), summing to 63 s.", "Together these used 1.8 vCPU-hours."]}}